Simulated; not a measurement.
{"title": "Selective deposition: Mo(C₆H₆)₂ [bis(benzene)molybdenum] on a layer of the inhibitor aniline on bare Mo(110)", "layer": {"each_molecule_binds_by": "aniline → C₆H₆N* + ½ H₂", "molecules_in_the_full_cell": 4, "molecules_per_nm2": 2.6, "note": "The layer is taken as given here, whether or not it would form and last at a process's temperature."}, "notation": "A star marks what is bound to the surface, and an inhibitor's group is written as its formula in square brackets.", "series": [{"series": "Selective deposition: Mo(C₆H₆)₂ [bis(benzene)molybdenum] on a layer of aniline on each surface", "what_changes": "the surface"}, {"series": "Selective deposition: each precursor on a layer of aniline on bare Mo(110)", "what_changes": "the precursor"}, {"series": "Selective deposition: Mo(C₆H₆)₂ [bis(benzene)molybdenum] on a layer of each inhibitor on bare Mo(110)", "what_changes": "the inhibitor"}], "method": {"slab": "The slab was cut from the bulk crystal, with 4 atomic layers. The lowest 2 are held at the bulk's places. Its pattern was then repeated in a wider cell. Learned potentials proposed the layer's packing. For this record DFT relaxed all but the 44 held atoms of the slab's 140 (Mo₈₈C₂₄H₂₄N₄), in a periodic cell of 12.96 by 13.34 Å at 117° (1.54 nm²) that is 27.5 Å high. Those atoms and that height are the full layer's.", "dft": "Plane-wave PAW DFT, with a cutoff of 510 eV (around which the plane waves fade out), a 2×2 mesh of k-points shifted from Γ by 0.5 and 0.5 of a step, Gaussian smearing of 0.2 eV and a dipole correction. Each gas is one molecule in a box, at the same cutoff. Structures were converged on r²SCAN+rVV10's own forces, to 0.05 eV/Å, or at worst 0.1, unless a doubt says otherwise, by our optimiser, in which a learned potential only chooses the next point. Each energy is then a single point with a search for lower electronic states, magnetic ones included. The values in optB88-vdW and rev-vdW-DF2 are such single points on r²SCAN+rVV10's structures, and not those methods' own minima or saddles.", "search": "The structures were proposed by the potential PET-MAD (PET-MAD-S 1.6, learned from r²SCAN without spin), with D3(BJ) added. For binding, the whole precursor was dropped on the layer from up to 32 starts, and the lowest were briefly annealed with the layer. A reaction's own start counts as bound too, unless the potential's way in to it has a hump that would hinder it. A lower start behind such a hump is noted, or listed as a reaction if it binds by over 1.8 eV. Each search's energies count from the lowest, in DFT, of a few forms of the layer alone, among them any lower one that it had itself made. These reactions were searched, unless a note says otherwise: the sort that is fastest on the clean face and up to two others, at the roomiest places that the layer leaves, and the likeliest of a few sorts of attack on the inhibitor. For each, the precursor was lowered into the layer from up to 32 starts, held with its bonds half made, and annealed. The lowest structures were climbed to saddles, or scanned along those bonds. Where the top was low, the precursor was also drawn back out by stages, to look for a higher point on its way in. DFT then converged the best path's top and its products, but didn't follow the path between them. A saddle has a negative curvature in DFT along the reacting bonds, and may have soft unstable motions besides. Where none was reached, the top is a structure that springs held, without the springs' energy, which can lie above or below the true saddle. Where the way in has a top too, the values are for the one whose free energy at 500 K is estimated to be higher, and each rate takes whichever is higher by its own method and temperature. A second learned potential also annealed some of the best structures, and its structure is used where DFT found that clearly lower. A lower pose or path, or another reaction altogether, may exist.", "warnings": "The optimiser's points go through the program's interface for dynamics, which can warn of a trajectory's energy whenever the search jumps to an unrelated structure. A real change of electronic state at a given structure shows against its single point, and is then listed as a doubt.", "states": "All of these are r²SCAN+rVV10's, unless a key names another method. An atom's number is its place in the cell, and a bonded neighbour is any atom within about 1.3 times the sum of the covalent radii, which at a saddle can be a mere contact. Energies count from the surface before the step, with any arriving gas far away. The dipole is the whole cell's, and is positive where its positive end is on top. The room above a site is the mean distance to the inhibitors' nearest heavy atom from points 1.5, 3 and 4.5 Å above it, each counted up to 6 Å. Positions are those of the precursor and the atoms that hold it, with the vacuum along +z.", "rates": "Rates are by transition-state theory, from each named method's energies on r²SCAN+rVV10's structures, with a value for each temperature. The spread is the range of the methods' logarithms. rev-vdW-DF2 and optB88-vdW are close kin, so their agreement shows little. Gases are ideal, with their translation, rigid rotation, symmetry number and spin. Estimated vibrations come from a rule of ours, which turns a gas's rigid motions into soft vibrations and is fitted to calculated ones, so their prefactors are only typical ones. On 919 calculated states, most of them outside that fit, it misses the free energy's thermal part by 12% on average (about 13-fold in a rate at 280 °C), and by far more with bulky ligands, so it's shifted to match a like calculated state where there is one. For a bulky precursor that is bonded or reacting on an insulator's layer, that shift instead comes from fits of ours to how tightly its structure is held, made on about 4,000 calculated states. With each face left out in turn, they miss those states' thermal part by 5% on average (about threefold in a rate at 250 °C). They're less sure in the most crowded states, and at a top that is no saddle. On a conductor's layer the same fits are used, and are less sure, since they were made on insulators. They're corrected there by half of their mean miss on the clean face, for that precursor or else for others. Every site is taken to cover 0.2 nm², to match the calculated one, to ignore its neighbours and to trap each molecule that strikes it while it's empty. Desorption follows from that by detailed balance. “At once” marks a constant over kT/h, about 10¹³ s⁻¹, where this theory fails and no spread is given. A reaction's rate is how fast an unreacted site is converted for good, if that were its only reaction. A product can fall back until its by-product leaves, or until a further step uses it up, which is assumed to take a second. Only the time that a site spends unreacted is counted, so a rate can exceed that step's. An H atom that splits off an arriving molecule on a metal is assumed not to return. The rate includes the wait for a molecule, so it can't exceed the collisions, and methods that all reach that limit may still differ on the barrier. Tunnelling, other conformers and a weakly bound molecule's free gliding are left out, so the spread isn't the whole error. These are single steps on an ideal face, and not rates of growth."}, "known_errors": ["This method's transition states missed our check against measurements: r²SCAN+rVV10 put 18 of 19, mostly of small molecules on silicon and metals, lower against the gas than experiments do, and was off by 0.38 eV on average (76% of their mean size, or 3.7 decades in a rate at 250 °C), and rev-vdW-DF2 by 0.30 eV (59%). A second check judged r²SCAN+rVV10's mean errors by pass marks that we fixed beforehand. Its measurements are mostly of small molecules, and its desorptions mostly of weakly bound ones, near 200 K. The 55 free-energy barriers to desorption from metals were 22% off, mostly too high, which passes, but is no better than guessing one value for all (rev-vdW-DF2 was 30% off, mostly too low, and misses). Without Au and Ag r²SCAN+rVV10's error is 32%, which would miss. The 31 on bare oxides and graphite were 18% off, which passes (rev-vdW-DF2 was 29% off, and misses). The 20 prefactors of desorption were 1.5 decades off, mostly too high, which only just passes, but is no better than guessing one value for all. The 16 free-energy barriers to a first reaction on metals were 26% off, mostly too low, which misses (rev-vdW-DF2 was 26% off, mostly too low, and misses). The 14 free-energy barriers to a layer's decomposition on metals were 51% off, mostly too high, which misses, and is no better than guessing one value for all (rev-vdW-DF2 was 50% off, and misses). The worst was four times too high, in a perfect layer that left its fragments no free site, and 3 more layers gave no value. The 10 chances that a precursor reacts at a collision were 4.2 decades off, too high in 8, which misses, and is no better than guessing one value for all (rev-vdW-DF2 was 4.0 decades off, too high in 8, and misses). About half of those references are our estimates from the dose that saturates a face, whereas the calculation is for its best site. The 12 chances that H₂ or CH₄ reacts at a collision with a metal were 1.6 decades off, too high in 12, which passes (rev-vdW-DF2 was 1.0 decades off, too high in 10, and passes). The 43 full layers' densities were 27% off, which misses. On metals the outcome was right for 42 of 43 molecules that react on heating, and 18 of 27 that leave whole, which misses. Another 5 of its slowest cases hadn't ended. No rate was checked for a precursor of Mo, Ru or Hf, on a native oxide, or for any precursor on a layer.", "The layer is one packing in a small periodic cell, on an ideal slab, and a missing molecule repeats in every cell. A real layer has a range of gaps, and boundaries and dirt, and can spread aside to make room. A co-reactant can also change it, as by hydrolysing a silane's remaining ligands. So these numbers don't say whether a real film grows. No barrier in a layer has been checked against a measurement.", "Forty cases on layers were searched again, from another seed and with twice the effort. In r²SCAN+rVV10, 76 bound states moved by 0.06 eV on average (5% of the binding), and three were lower by 0.2 to 0.9 eV. 126 reactions' tops moved by 0.15 eV (13% of their mean distance from the gas's level): 12 were lower by 0.2 to 1.3 eV, and 14 higher by 0.2 to 1.0. So the fastest rate at 250 °C moved over a hundredfold on 17 of 75 faces. Both searches share their potentials and their rules for sites, and can miss the same path.", "Outside the rates, energies are electronic ones, extrapolated to no smearing, with no zero-point, thermal or entropy terms and no spin–orbit coupling. They hold for this slab and coverage, and the slab's size wasn't varied for this case.", "These are calculated steps on ideal slabs, and no forecast of whether or where a film grows, even where the methods agree. A rule that we built on such steps called 22 of 50 published cases of selective deposition rightly (44%), where always saying “no selectivity” gets 25."], "on_the_full_layer": {"doubts": ["Some of these results are doubtful; see the notes after them."], "the_layer_alone": {"room_above_the_roomiest_site_Å": 2.8, "work_function_eV": 3.11, "dipole_e_Å": 1.47}, "binding": {"value": {"quantity": "adsorption energy of the whole precursor, which is negative where it binds", "eV": {"r²SCAN+rVV10": -0.65, "optB88-vdW": -0.71, "rev-vdW-DF2": -0.54}, "agreement": "The slab's 3 methods with dispersion agree on the sign, and span 0.17 eV, or 26% of r²SCAN+rVV10's value."}, "held_by": "no bond or hydrogen bond, going by distances", "shortest_distances_Å": {"its C to an inhibitor's H": 2.69}, "height_of_its_Mo_above_the_undisturbed_layer's_highest_heavy_atom_Å": 4.6, "bader_charge_of_the_bound_molecule_e": 0.02}, "reactions": [{"sort": "scission of one of its C–H bonds", "equation": "Mo(C₆H₆)₂ → C₁₂H₁₁Mo* + H*, by C–H scission", "outcome": "DFT converged a saddle.", "doubts": ["Some of these results are doubtful; see the notes after them."], "values": [{"quantity": "energy of the saddle, from the layer and the gas apart", "eV": {"r²SCAN+rVV10": 1.47, "optB88-vdW": 1.08, "rev-vdW-DF2": 1.5}, "agreement": "The slab's 3 methods with dispersion agree on the sign, and span 0.42 eV, or 29% of r²SCAN+rVV10's value."}, {"quantity": "barrier, from the bound precursor to the saddle", "eV": {"r²SCAN+rVV10": 2.12, "optB88-vdW": 1.79, "rev-vdW-DF2": 2.04}, "agreement": "The slab's 3 methods with dispersion span 0.33 eV, or 16% of r²SCAN+rVV10's value."}, {"quantity": "that top less the same reaction's on the clean face, each from its own reactants apart, in its own cell and at its own best site, which needn't be the same one", "eV": {"r²SCAN+rVV10": 5.4, "optB88-vdW": 4.26, "rev-vdW-DF2": 5.0}, "agreement": "The slab's 3 methods with dispersion agree on the sign, and span 1.14 eV, or 21% of r²SCAN+rVV10's value."}, {"quantity": "reaction energy with all the products on the surface, from the layer and the gas apart", "eV": {"r²SCAN+rVV10": 1.11, "optB88-vdW": 0.85, "rev-vdW-DF2": 1.19}, "agreement": "The slab's 3 methods with dispersion agree on the sign, and span 0.34 eV, or 31% of r²SCAN+rVV10's value."}], "states": [{"state": "the reaction's top", "energy_eV": 1.47, "lengths_Å": {"C146–H152": 1.35, "H152–Mo74": 1.88, "C146–Mo74": 2.54}, "height_of_its_Mo_above_the_undisturbed_layer's_highest_heavy_atom_Å": 2.4, "bonded_neighbours_Å": {"Mo74": "H152 1.88, N128 2.26, C146 2.54, 10 Mo at 2.67 to 3.34", "C146": "H152 1.35, C145 1.43, C147 1.43, Mo141 2.39, Mo74 2.54", "H152": "C146 1.35, Mo74 1.88, Mo70 2.12"}, "bader_charges_e": {"Mo74": 0.45, "C146": -0.29, "H152": -0.16}, "work_function_eV": 2.84, "dipole_e_Å": 1.7}, {"state": "the products on the surface", "energy_eV": 1.11, "lengths_Å": {"C146–H152": 3.7, "H152–Mo74": 4.08, "C146–Mo74": 2.39}, "height_of_its_Mo_above_the_undisturbed_layer's_highest_heavy_atom_Å": 2.0, "bonded_neighbours_Å": {"Mo74": "N128 2.23, C147 2.30, C146 2.39, 10 Mo at 2.62 to 3.25", "C146": "C147 1.44, C145 1.47, Mo70 2.12, Mo74 2.39", "H152": "Mo73 1.83, Mo72 1.95, Mo69 1.98"}, "bader_charges_e": {"Mo74": 0.56, "C146": -0.49, "H152": -0.46}, "work_function_eV": 3.15, "dipole_e_Å": 1.43}], "positions_Å": {"the reaction's top": "Mo70 3.47 5.93 12.55; Mo74 0.70 5.36 12.92; Mo141 0.95 5.54 17.36; C142 2.08 7.48 17.16; C143 2.95 6.52 17.71; C144 3.19 5.31 17.01; C145 2.57 5.09 15.76; C146 1.71 6.05 15.15; C147 1.47 7.24 15.90; H148 1.89 8.41 17.68; H149 3.42 6.70 18.68; H150 3.84 4.55 17.44; H151 2.80 4.17 15.22; H152 1.90 6.46 13.87; H153 0.87 8.03 15.46; C154 -1.13 5.99 18.22; C155 -0.16 6.13 19.24; C156 0.71 5.04 19.54; C157 0.62 3.83 18.81; C158 -0.37 3.68 17.81; C159 -1.25 4.76 17.53; H160 -1.79 6.82 17.98; H161 -0.05 7.07 19.77; H162 1.48 5.17 20.29; H163 1.30 3.01 19.03; H164 -0.46 2.76 17.25; H165 -2.02 4.64 16.78"}, "notes_on_the_results": {"doubts": ["Its saddle wasn't followed down to the reactants and the products.", "The search moved inhibitors by up to 4.3 Å across the face, and the energies include that. No barrier to those moves was calculated, so the layer may block more than this shows."]}}], "not_searched": ["No attack on the inhibitor was searched, since none of the usual sorts suits it and this precursor."], "rates": {"celsius": [150, 250, 350], "gas_pressure_Pa": 10, "log10_collisions_with_a_site_per_second": [4.2, 4.2, 4.1], "the_whole_molecule": {"vibrations": "estimated", "entropy_of_adsorption_J_per_mol_K_at_250_C_and_1_bar": -163, "desorption": {"log10_prefactor_per_second_at_250_C": 16.4, "arrhenius_activation_energy_eV_at_250_C": {"r²SCAN+rVV10": 0.54, "rev-vdW-DF2": 0.43, "optB88-vdW": 0.6}, "log10_rate_constant_per_second": {"r²SCAN+rVV10": [10.0, 11.3, 12.1], "rev-vdW-DF2": [11.3, 12.3, 12.9], "optB88-vdW": [9.3, 10.7, 11.6], "spread": [2.0, 1.6, 1.3]}}, "log10_share_of_sites_taken_if_it_did_not_react": {"r²SCAN+rVV10": [-5.8, -7.1, -8.0], "rev-vdW-DF2": [-7.1, -8.1, -8.8], "optB88-vdW": [-5.1, -6.5, -7.5], "spread": [2.0, 1.6, 1.3]}}, "reactions": [{"equation": "Mo(C₆H₆)₂ → C₁₂H₁₁Mo* + H*, by C–H scission", "note": "By r²SCAN+rVV10 at 150 °C its H could return within a second, so its rate holds only if that H is carried off.", "vibrations": "estimated", "over_its_transition_state_from_the_bound_molecule": {"log10_prefactor_per_second_at_250_C": 11.3, "arrhenius_activation_energy_eV_at_250_C": {"r²SCAN+rVV10": 1.87, "rev-vdW-DF2": 1.79, "optB88-vdW": 1.54}, "log10_rate_constant_per_second": {"r²SCAN+rVV10": [-10.9, -6.7, -3.8], "rev-vdW-DF2": [-10.0, -5.9, -3.2], "optB88-vdW": [-7.0, -3.5, -1.1], "spread": [3.9, 3.2, 2.7]}}, "log10_reverse_rate_constant_per_second": {"r²SCAN+rVV10": [10.1, 10.8, 11.3], "rev-vdW-DF2": [10.6, 11.3, 11.7], "optB88-vdW": [11.6, 12.0, 12.3], "spread": [1.5, 1.2, 1.0]}, "log10_chance_that_a_colliding_molecule_reacts_before_it_leaves": {"r²SCAN+rVV10": [-21.0, -18.0, -15.9], "rev-vdW-DF2": [-21.3, -18.2, -16.1], "optB88-vdW": [-16.3, -14.2, -12.8], "spread": [5.0, 4.0, 3.3]}, "log10_rate_per_site_per_second": {"r²SCAN+rVV10": [-16.7, -13.8, -11.8], "rev-vdW-DF2": [-17.1, -14.1, -12.0], "optB88-vdW": [-12.1, -10.1, -8.7], "spread": [5.0, 4.0, 3.3]}}]}, "notes_on_the_results": {"doubts": ["The relaxation of the free precursor ran out of steps, with a largest force of 0.07 eV/Å."]}}, "on_the_layer_with_one_molecule_missing": {"doubts": ["Some of these results are doubtful; see the notes after them."], "the_layer_alone": {"room_above_the_roomiest_site_Å": 3.7, "work_function_eV": 3.27, "dipole_e_Å": 1.34}, "binding": {"value": {"quantity": "adsorption energy of the whole precursor, which is negative where it binds", "eV": {"r²SCAN+rVV10": -1.59, "optB88-vdW": -1.17, "rev-vdW-DF2": -1.29}, "agreement": "The slab's 3 methods with dispersion agree on the sign, and span 0.42 eV, or 26% of r²SCAN+rVV10's value."}, "held_by": "bonding of its C to the face's Mo", "shortest_distances_Å": {"its C to the face's Mo": 2.28}, "height_of_its_Mo_above_the_undisturbed_layer's_highest_heavy_atom_Å": 1.8, "bader_charge_of_the_bound_molecule_e": -0.85}, "reactions": [{"sort": "scission of one of its C–H bonds", "equation": "Mo(C₆H₆)₂ → C₁₂H₁₁Mo* + H*, by C–H scission"}], "not_searched": ["No further reaction was searched, since in the learned potential the precursor reacts freely with the face itself."], "rates": {"celsius": [150, 250, 350], "gas_pressure_Pa": 10, "log10_collisions_with_a_site_per_second": [4.2, 4.2, 4.1], "the_whole_molecule": {"vibrations": "estimated", "entropy_of_adsorption_J_per_mol_K_at_250_C_and_1_bar": -198, "desorption": {"log10_prefactor_per_second_at_250_C": 18.3, "arrhenius_activation_energy_eV_at_250_C": {"r²SCAN+rVV10": 1.59, "rev-vdW-DF2": 1.29, "optB88-vdW": 1.17}, "log10_rate_constant_per_second": {"r²SCAN+rVV10": [-0.7, 2.9, 5.4], "rev-vdW-DF2": [2.9, 5.8, 7.8], "optB88-vdW": [4.3, 7.0, 8.8], "spread": [5.0, 4.1, 3.4]}}, "log10_share_of_sites_taken_if_it_did_not_react": {"r²SCAN+rVV10": [0.0, 0.0, -1.3], "rev-vdW-DF2": [0.0, -1.7, -3.7], "optB88-vdW": [-0.3, -2.8, -4.7], "spread": [0.3, 2.8, 3.4]}}, "reactions": [{"equation": "Mo(C₆H₆)₂ → C₁₂H₁₁Mo* + H*, by C–H scission"}]}, "notes_on_the_results": {"doubts": ["The relaxation of the free precursor ran out of steps, with a largest force of 0.07 eV/Å."]}}, "run_times": ["annealing of the layer with the learned potential PET-MAD and D3(BJ), 2 runs (127 to 140 atoms): 355 to 423 s each on 16 vCPUs (AMD EPYC).", "search for the precursor's poses on the layer with the learned potential PET-MAD and D3(BJ), 2 runs (152 to 165 atoms): 565 to 602 s each on 16 vCPUs (AMD EPYC).", "search for the precursor's reaction in the layer with the learned potential PET-MAD and D3(BJ), 2 runs (152 to 165 atoms): 1,853 to 1,918 s each on 16 vCPUs (AMD EPYC).", "r²SCAN+rVV10 relaxation of a molecule in the DFT code, with the learned potential PET-MAD choosing the steps, 2 runs (25 atoms): 239 to 313 s each on 8 vCPUs (AMD EPYC).", "r²SCAN+rVV10 single point of a molecule in the DFT code, with a search for lower electronic states (25 atoms): 44 s on 8 vCPUs (AMD EPYC).", "r²SCAN+rVV10 relaxation, with the learned potential PET-MAD choosing the steps, 11 runs (127 to 165 atoms): 79 to 6,013 s each on 16 vCPUs (AMD EPYC, Intel Xeon).", "anneals by molecular dynamics, and relaxations with a learned potential, and not DFT, 6 runs (152 to 165 atoms): 133 to 179 s each on one shared H100.", "r²SCAN+rVV10 single point, with a search for lower electronic states, 8 runs (127 to 165 atoms): 1,164 to 6,672 s each on 16 vCPUs (AMD EPYC, Intel Xeon).", "r²SCAN+rVV10 search for a saddle in the DFT code, with the learned potential PET-MAD choosing the steps, 4 runs (152 to 165 atoms): 504 to 8,586 s each on 16 vCPUs (AMD EPYC, Intel Xeon).", "rev-vdW-DF2 single point, with a search for lower electronic states, 8 runs (127 to 165 atoms): 463 to 2,080 s each on 16 vCPUs (AMD EPYC, Intel Xeon).", "optB88-vdW single point, with a search for lower electronic states, 8 runs (127 to 165 atoms): 486 to 2,054 s each on 16 vCPUs (AMD EPYC, Intel Xeon).", "rev-vdW-DF2 single point of a molecule in the DFT code, with a search for lower electronic states (25 atoms): 20 s on 8 vCPUs (AMD EPYC).", "optB88-vdW single point of a molecule in the DFT code, with a search for lower electronic states (25 atoms): 20 s on 8 vCPUs (AMD EPYC)."]}